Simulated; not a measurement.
{"formula": "Na3SiH7", "space_group": "C2/m", "property": "relaxed structure and formation energy", "method": {"name": "r²SCAN", "program": "dft", "known_error": "On compounds other than oxides and halides in our tests, it missed measured formation enthalpies by 0.06 eV per atom and volumes by 1.6% on average. Its competing phases and elements may have used any of our builds. Put on one zero, their energies agreed within 0.13 meV per atom in nine of ten, but about one magnetic run in fifty ended in another state."}, "notes": ["A learned potential took the relaxation's first steps, and DFT finished it. No distortion of lower symmetry was looked for, except any that an order of spins or orbitals brings, so the crystal may be unstable against one.", "The hull is built from a list of measured and predicted phases of these elements, in the same method. Most of those were relaxed by a learned potential and then loosely by DFT, which in a few left the potential's cell as it was.", "The formation energy leaves out zero-point energy, which matters with so much hydrogen.", "A label such as Na1 counts that element's sites, in the structure's order.", "The formation energy is relative to bcc Na, diamond Si and H₂ molecules.", "The gap in r²SCAN is typically 20 to 30% too narrow, by our tests."], "values": {"formation_energy_eV_per_atom": -0.147, "energy_above_hull_meV_per_atom": 17, "cohesive_energy_eV_per_atom": 2.35, "band_gap_eV": 2.97, "gap_is_direct": false, "least_direct_gap_eV": 3.5, "density_g_per_cm3": 1.44, "volume_Å3_per_atom": 10.88, "magnetic_order": "none", "dimensions_of_bonding": 3, "is_polar": false, "nearest_neighbours_Å": {"Si–H": 1.58, "Na–H": 2.14}, "neighbours": {"Na1": "12 H at 2.44 to 2.88 Å", "Na2": "6 H (2 at 2.14, 2 at 2.30 and 2 at 2.40 Å) [NaH₆ octahedron, uneven bonds, angles 78 to 102°]", "Si": "6 H (4 at 1.58 and 2 at 1.62 Å) [SiH₆ octahedron]", "H1": "6 Na (4 at 2.40 and 2 at 2.61 Å)", "H2": "1 Si at 1.62 Å and 3 Na (2 at 2.30 and 1 at 2.85 Å)", "H3": "1 Si at 1.58 Å and 3 Na (1 at 2.14, 1 at 2.44 and 1 at 2.88 Å)"}, "shortest_distances_of_other_pairs_Å": {"Na–Na": 3.31, "Na–Si": 3.31}, "lowest_mixture_of_other_formulas": [{"formula": "Na2SiH6", "space_group": "Fm-3m", "share_of_atoms": 0.818, "formation_energy_eV_per_atom": -0.137, "structure_is_from": "Alexandria"}, {"formula": "NaH", "space_group": "Fm-3m", "share_of_atoms": 0.182, "formation_energy_eV_per_atom": -0.288, "structure_is_from": "the Materials Project"}], "energy_above_that_mixture_meV_per_atom": 17}, "structure": {"cell": {"a": 6.949, "b": 6.612, "c": 5.218, "beta": 93.39}, "sites": [["Na", "2a", 0, 0, 0], ["Na", "4f", 0.25, 0.25, 0.5], ["Si", "2b", 0, 0.5, 0], ["H", "2c", 0, 0, 0.5], ["H", "4i", 0.3748, 0, 0.2512], ["H", "8j", 0.1352, 0.3291, 0.1237]], "relaxed_in": "r²SCAN", "before_relaxation": {"source": "a calculated one from the Alexandria database", "space_group": "C2/m", "cell": {"a": 6.822, "b": 6.608, "c": 5.241, "beta": 94.24}, "sites": [["Na", "2a", 0, 0, 0], ["Na", "4f", 0.25, 0.25, 0.5], ["Si", "2b", 0, 0.5, 0], ["H", "2c", 0, 0, 0.5], ["H", "4i", 0.3783, 0, 0.2548], ["H", "8j", 0.1415, 0.3283, 0.12]]}}, "notes_on_the_results": {"notes": ["Through its 12 H, Na1 shares faces with 4 Na and 2 Si, edges with 8 Na and 2 Si, and corners with 2 Na. Through its 6 H, Na2 shares faces with 2 Na, edges with 4 Na, and corners with 4 Na (Na–H–Na 93 to 180°) and 4 Si. Through its 6 H, Si shares faces with 2 Na, edges with 2 Na, and corners with 8 Na.", "Another structure of this formula, one from Alexandria in space group Cm, is level with the crystal, and has nearly the same volume.", "No moments survive from a start with parallel spins.", "The band gap is indirect, from the zone-boundary point k = (1, 0, 0) to the zone-boundary point k = (0, 0, 0.5). The least direct gap lies at the zone-boundary point k = (0, 0, 0.5). Here k is in the reciprocal axes of the conventional cell."]}, "run_times": {"relaxation_and_ground_state": ["The learned potential PET-MAD, first guess at the structure, which DFT may not use (11 atoms): 16 s on 4 vCPUs (Intel Xeon).", "r²SCAN single point, 2 runs (11 atoms): 10 s (96 k-points, spin-polarised) and 11 s (320 k-points) on 4 vCPUs (Intel Xeon).", "r²SCAN relaxation (11 atoms, 96 k-points, 6 steps): 14 s on 4 vCPUs (Intel Xeon).", "r²SCAN single point with band energies (11 atoms, 96 k-points, bands at 161 k-points): 6 s on 16 vCPUs (Intel Xeon).", "r²SCAN single point with band energies, 2 runs (11 atoms, 96 k-points): 7 s (bands at 10 k-points) and 8 s (bands at 21 k-points) on 4 vCPUs (Intel Xeon).", "Together these used 6.0 vCPU-minutes."]}}